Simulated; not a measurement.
{"material": "amorphous SiO₂/largely crystalline HfO₂ with an oxide layer of 75% Ho and 25% Ba", "family": "dipole layers between amorphous silica and largely crystalline hafnia", "design": {"dopant": "Ba", "codopant": "Ho", "share": 75}, "added_cations_1e14_per_cm2": {"Ba": 1.81, "Ho": 5.44}, "method": "Learned potentials made this structure. NEP89 quenched the two films, and PET-MAD relaxed them, and then, with every mass set to 25 u, melted the middle of the stack at 5000 K, held it at 3200 K for 4.5 ps, cooled it to 1400 K in 9 ps and then to 100 K, and relaxed it. r²SCAN in our DFT code at 500 eV (PAW, Γ point, dipole correction) then relaxed it for up to 12 steps, towards 0.12 eV/Å. Atoms tagged 0 stayed where the potentials put them, and those tagged 2 moved as one body. The undoped stacks' and crystalline oxides' values were calculated beforehand in our DFT code, with the same PAW files. A threshold shift is the vacuum step of a blank, which is the same stack with a layer of HfO₂, less this stack's. The learned potential is poor for open 4f shells, so it melted Y in place of Ho, and only the DFT relaxation tells the two apart. There Ho is trivalent, with its 4f electrons held in the core, so their levels are left out of the gap.", "check_against_measurements": "This method missed its check: for six elements, differences between mean shifts were 0.32 V off, where 0.25 was allowed and predicting no change gives 0.44. That supports a large change's direction, and not its size. The other quantities are unchecked. No measured shift was compared for Ba. No measured shift was compared for Ho.", "limits": "There is no silicon channel, gate metal or fixed charge, and the layer was put at the interface by hand. The potentials have no explicit long-range electrostatics. PET-MAD's energies favour large dipoles more than r²SCAN's do, so it probably exaggerates differences between layers. The slab's free faces can set its gap. The melt's height is fixed by an assumed volume for each oxide, which the added thickness mostly repeats.", "note": "This is one small glass. Its step scatters from glass to glass by 0.6 to 1.2 V, depending on the layer, so only the mean of many is a prediction. A state's shares are as our DFT code divides it among the atoms, and another division would give other shares.", "caution": "Some of these results are doubtful; see the notes after them.", "zero_of_the_shifts": "The blank only adds HfO₂ to HfO₂, which should shift nothing, yet its vacuum step lies 0.26 ± 0.05 V from that of the stack with no layer, for an unknown cause. So the zero of these shifts is unsure by about that much, and those from the blank were mostly more negative than the measured ones.", "threshold_shift_of_all_cells_V": {"mean": -0.553, "standard_error": 0.078, "cells": 128, "mean_from_the_stack_with_no_layer": -0.289}, "r2SCAN": {"vacuum_step_hafnia_less_silica_eV": -0.309, "slab_gap_eV": 4.073, "highest_filled_state_shares": {"Si": 0.0, "O": 0.95, "Hf": 0.05, "Ba": 0.0, "Ho": 0.0}, "lowest_empty_state_shares": {"Si": 0.06, "O": 0.57, "Hf": 0.12, "Ba": 0.02, "Ho": 0.23}, "threshold_shift_V": -1.219, "largest_force_left_eV_per_angstrom": 0.079, "dopants": {"Ba": {"effective_coordination_number": 4.51, "oxygen_bond_angstrom": 2.577, "share_of_its_oxygens_on_Si": 0.7, "share_of_its_oxygens_on_Hf": 0.3}, "Ho": {"effective_coordination_number": 5.2, "oxygen_bond_angstrom": 2.245, "share_of_its_oxygens_on_Si": 0.42, "share_of_its_oxygens_on_Hf": 0.62}}, "Si_O_Si_bridges": 42, "oxygens_on_one_Si": 12, "O_O_bonds": 0}, "structure_from_the_learned_potentials": {"cell_angstrom": [10.5, 10.5, 29.0], "elements": "Si O O O O O O O O O Si O Si O O Si Si Si O O O O Si O O O O O Si O O Si O O O Si Si O O O O O O O O Si O Si O O Si Si Si O Si Si Si Si O O Si O O Si O O O Si O O Si O O O Hf Hf Hf O O Hf Hf O O O O Hf O O O Hf O O Hf O O O Hf O O Hf Hf Hf O Hf O O O O Hf O Hf O O O Hf Hf O O O O Hf O Hf O Hf O O O O Hf O O O O O O O Hf O O O O Hf Hf O Ba Ba O O O O O Ho O Ho Ho O Ho O O O Ho Ho", "tags": "1011111110001011000010010010010011111100010010001011111110001100110001112112111111112222111212121212212112212222211121222121221212221121112112221111111111111111111", "positions_angstrom": [[7.463, 4.142, 12.931], [1.604, 3.578, 8.459], [8.904, 1.642, 9.572], [0.48, 2.614, 11.306], [7.736, 5.345, 11.863], [7.992, 9.683, 9.681], [6.809, 0.063, 11.973], [7.246, 2.686, 12.223], [5.359, 9.261, 10.351], [5.848, 6.997, 8.821], [1.526, 3.075, 6.925], [8.261, 9.441, 5.194], [7.746, 1.177, 12.661], [1.726, 1.472, 6.86], [9.804, 6.93, 11.743], [0.731, 7.714, 11.567], [8.939, 3.014, 5.84], [4.393, 4.19, 6.867], [9.164, 0.213, 7.317], [5.529, 4.785, 5.809], [2.833, 10.063, 9.932], [5.599, 0.946, 6.023], [9.341, 0.075, 5.7], [0.81, 8.815, 12.751], [7.541, 5.536, 7.379], [2.897, 3.779, 6.262], [3.068, 2.062, 16.165], [0.413, 10.182, 5.438], [8.28, 0.438, 8.638], [1.835, 6.518, 11.833], [4.138, 5.215, 8.1], [7.196, 8.347, 5.826], [4.077, 5.845, 10.548], [7.343, 7.986, 11.542], [0.429, 0.301, 9.934], [0.696, 9.14, 14.399], [1.355, 9.641, 9.331], [6.104, 4.525, 13.78], [1.435, 9.415, 7.678], [3.192, 10.084, 5.79], [8.231, 4.339, 5.137], [2.138, 8.666, 15.033], [5.116, 2.912, 7.563], [6.744, 0.899, 8.353], [8.359, 6.632, 9.581], [7.1, 5.345, 5.819], [7.702, 2.66, 6.864], [7.386, 6.855, 8.322], [3.526, 7.811, 8.95], [7.171, 6.848, 5.139], [10.064, 1.47, 10.719], [4.374, 6.442, 9.083], [4.429, 1.661, 15.352], [9.283, 0.956, 12.117], [4.126, 9.282, 9.333], [8.282, 6.719, 11.195], [6.893, 9.385, 10.862], [1.708, 10.411, 6.421], [7.702, 8.119, 7.356], [9.097, 1.572, 5.049], [4.511, 4.147, 13.915], [3.92, 0.531, 18.166], [4.488, 10.1, 8.019], [6.295, 1.896, 7.161], [0.871, 8.27, 10.063], [9.899, 8.384, 14.984], [5.653, 8.899, 5.844], [4.717, 10.113, 6.41], [10.487, 3.394, 6.351], [1.08, 3.571, 14.962], [3.448, 6.191, 12.012], [4.146, 7.314, 12.85], [4.647, 5.979, 23.951], [1.018, 5.966, 19.841], [5.224, 5.807, 18.477], [6.086, 9.482, 22.424], [10.17, 2.351, 18.431], [6.344, 9.588, 20.291], [1.753, 8.582, 18.08], [7.861, 0.46, 19.944], [2.673, 7.803, 19.729], [6.48, 3.871, 18.178], [6.21, 2.567, 20.309], [4.441, 7.713, 18.309], [2.206, 5.981, 23.9], [0.836, 2.481, 22.419], [9.898, 9.481, 23.951], [4.971, 0.732, 22.133], [3.874, 4.198, 18.045], [5.074, 2.385, 18.532], [9.567, 7.7, 18.047], [10.22, 7.731, 22.136], [5.302, 9.534, 18.65], [4.972, 7.73, 22.138], [6.46, 6.135, 16.909], [10.222, 4.232, 22.135], [10.36, 9.386, 18.774], [2.206, 2.482, 23.892], [6.406, 5.723, 20.091], [8.752, 4.23, 23.528], [6.089, 2.481, 22.429], [7.615, 4.048, 19.88], [9.898, 5.981, 23.951], [10.471, 5.921, 17.949], [3.695, 9.488, 20.111], [4.972, 4.23, 22.137], [2.247, 0.729, 21.937], [6.48, 0.898, 18.421], [0.837, 5.982, 22.425], [2.206, 9.485, 23.898], [3.5, 4.229, 23.525], [7.457, 2.484, 23.907], [7.5, 4.227, 21.944], [9.092, 0.384, 18.071], [2.398, 4.213, 19.771], [2.378, 4.095, 16.359], [7.499, 0.736, 21.944], [1.474, 5.874, 16.631], [7.498, 7.731, 21.943], [4.647, 9.48, 23.948], [3.5, 0.729, 23.523], [8.813, 2.3, 19.902], [6.086, 5.98, 22.427], [9.168, 4.437, 18.588], [3.501, 7.729, 23.526], [7.456, 9.484, 23.898], [6.649, 8.082, 14.565], [2.25, 4.233, 21.939], [1.029, 2.461, 20.266], [8.751, 7.73, 23.527], [9.9, 2.48, 23.948], [10.22, 0.73, 22.133], [1.187, 9.486, 20.342], [1.205, 3.742, 18.07], [4.647, 2.478, 23.951], [3.563, 2.451, 19.904], [1.099, 0.742, 18.243], [2.476, 0.682, 19.855], [7.457, 5.982, 23.9], [9.116, 9.537, 20.267], [3.574, 5.914, 19.902], [2.249, 7.731, 21.942], [0.836, 9.481, 22.423], [8.752, 0.73, 23.528], [9.139, 2.469, 16.529], [0.249, 5.894, 14.254], [2.753, 2.932, 10.36], [9.194, 5.76, 16.257], [3.928, 4.82, 15.241], [8.64, 4.016, 14.033], [4.42, 2.508, 13.937], [5.718, 2.146, 16.248], [7.965, 7.688, 16.168], [3.591, 4.668, 12.656], [10.089, 2.152, 14.426], [2.335, 10.346, 16.52], [6.673, 9.221, 17.147], [7.495, 0.668, 16.458], [4.344, 0.042, 15.198], [7.919, 1.095, 14.263], [0.666, 0.24, 14.836], [7.66, 4.311, 16.305], [4.668, 8.328, 14.642]]}, "structure_after_r2SCAN": {"cell_angstrom": [10.5, 10.5, 29.0], "elements": "Si O O O O O O O O O Si O Si O O Si Si Si O O O O Si O O O O O Si O O Si O O O Si Si O O O O O O O O Si O Si O O Si Si Si O Si Si Si Si O O Si O O Si O O O Si O O Si O O O Hf Hf Hf O O Hf Hf O O O O Hf O O O Hf O O Hf O O O Hf O O Hf Hf Hf O Hf O O O O Hf O Hf O O O Hf Hf O O O O Hf O Hf O Hf O O O O Hf O O O O O O O Hf O O O O Hf Hf O Ba Ba O O O O O Ho O Ho Ho O Ho O O O Ho Ho", "tags": "1011111110001011000010010010010011111100010010001011111110001100110001112112111111112222111212121212212112212222211121222121221212221121112112221111111111111111111", "positions_angstrom": [[7.48, 4.027, 12.773], [1.604, 3.578, 8.459], [8.926, 1.637, 9.546], [0.458, 2.577, 11.337], [7.736, 5.257, 11.743], [7.999, 9.66, 9.64], [6.769, -0.004, 11.881], [7.25, 2.599, 12.011], [5.352, 9.183, 10.311], [5.848, 6.997, 8.821], [1.526, 3.075, 6.925], [8.261, 9.441, 5.194], [7.719, 1.109, 12.525], [1.726, 1.472, 6.86], [9.84, 6.796, 11.666], [0.735, 7.633, 11.48], [8.939, 3.014, 5.84], [4.393, 4.19, 6.867], [9.164, 0.213, 7.317], [5.529, 4.785, 5.809], [2.83, 10.008, 9.935], [5.599, 0.946, 6.023], [9.341, 0.075, 5.7], [0.716, 8.781, 12.605], [7.541, 5.536, 7.379], [2.897, 3.779, 6.262], [3.074, 1.77, 15.882], [0.413, 10.182, 5.438], [8.28, 0.438, 8.638], [1.898, 6.506, 11.776], [4.138, 5.215, 8.1], [7.196, 8.347, 5.826], [4.163, 5.891, 10.572], [7.372, 7.923, 11.469], [0.462, 0.297, 9.908], [0.619, 8.999, 14.259], [1.352, 9.606, 9.32], [6.118, 4.347, 13.634], [1.435, 9.415, 7.678], [3.192, 10.084, 5.79], [8.231, 4.339, 5.137], [2.014, 8.444, 14.868], [5.116, 2.912, 7.563], [6.744, 0.899, 8.353], [8.397, 6.61, 9.531], [7.1, 5.345, 5.819], [7.702, 2.66, 6.864], [7.386, 6.855, 8.322], [3.512, 7.783, 8.891], [7.171, 6.848, 5.139], [10.076, 1.438, 10.692], [4.38, 6.436, 9.084], [4.447, 1.382, 15.079], [9.274, 0.857, 12.04], [4.115, 9.241, 9.307], [8.306, 6.648, 11.145], [6.893, 9.308, 10.799], [1.708, 10.411, 6.421], [7.702, 8.119, 7.356], [9.097, 1.572, 5.049], [4.536, 3.943, 13.762], [3.893, 0.213, 17.897], [4.488, 10.1, 8.019], [6.295, 1.896, 7.161], [0.848, 8.218, 9.986], [9.82, 8.259, 14.858], [5.653, 8.899, 5.844], [4.717, 10.113, 6.41], [10.487, 3.394, 6.351], [1.103, 3.362, 14.706], [3.493, 6.123, 12.041], [4.182, 7.105, 13.036], [4.608, 5.626, 23.658], [1.001, 5.619, 19.621], [5.21, 5.475, 18.2], [6.047, 9.129, 22.132], [10.159, 2.027, 18.175], [6.354, 9.207, 19.97], [1.764, 8.279, 17.811], [7.855, 0.094, 19.668], [2.659, 7.482, 19.456], [6.464, 3.564, 17.889], [6.177, 2.231, 20.01], [4.429, 7.385, 17.996], [2.167, 5.628, 23.607], [0.797, 2.128, 22.126], [9.859, 9.128, 23.658], [4.932, 0.379, 21.84], [3.862, 3.851, 17.812], [5.058, 2.059, 18.26], [9.566, 7.362, 17.852], [10.181, 7.378, 21.844], [5.256, 9.214, 18.37], [4.934, 7.377, 21.845], [6.475, 5.883, 16.657], [10.183, 3.879, 21.842], [10.369, 9.068, 18.477], [2.167, 2.128, 23.6], [6.372, 5.384, 19.811], [8.713, 3.876, 23.235], [6.05, 2.128, 22.136], [7.582, 3.708, 19.601], [9.859, 5.627, 23.658], [10.48, 5.592, 17.745], [3.699, 9.158, 19.832], [4.933, 3.876, 21.844], [2.208, 0.375, 21.644], [6.461, 0.532, 18.145], [0.798, 5.629, 22.132], [2.167, 9.131, 23.605], [3.461, 3.875, 23.232], [7.418, 2.13, 23.614], [7.461, 3.873, 21.651], [9.05, 0.014, 17.756], [2.398, 3.882, 19.517], [2.379, 3.793, 16.141], [7.46, 0.383, 21.651], [1.505, 5.582, 16.452], [7.46, 7.377, 21.65], [4.608, 9.127, 23.656], [3.461, 0.376, 23.23], [8.767, 1.953, 19.597], [6.047, 5.626, 22.134], [9.141, 4.122, 18.332], [3.462, 7.376, 23.234], [7.417, 9.131, 23.605], [6.891, 7.63, 14.277], [2.211, 3.879, 21.646], [0.996, 2.109, 19.976], [8.712, 7.377, 23.234], [9.861, 2.126, 23.655], [10.181, 0.377, 21.84], [1.184, 9.144, 20.053], [1.182, 3.429, 17.821], [4.608, 2.125, 23.658], [3.537, 2.11, 19.633], [1.082, 0.428, 17.956], [2.453, 0.351, 19.577], [7.418, 5.629, 23.607], [9.141, 9.213, 19.986], [3.56, 5.593, 19.614], [2.21, 7.377, 21.65], [0.798, 9.128, 22.13], [8.713, 0.377, 23.235], [9.138, 2.21, 16.297], [0.317, 5.73, 14.102], [2.742, 2.836, 10.373], [9.225, 5.494, 16.046], [3.975, 4.541, 15.126], [8.659, 3.843, 13.857], [4.458, 2.3, 13.696], [5.711, 1.85, 16.016], [8.048, 7.407, 15.997], [3.589, 4.534, 12.547], [10.089, 1.97, 14.228], [2.354, 10.078, 16.252], [6.462, 8.921, 16.656], [7.479, 0.4, 16.21], [4.384, -0.233, 14.916], [7.865, 1.017, 14.114], [0.631, 0.091, 14.702], [7.698, 4.052, 16.077], [5.026, 8.027, 14.792]]}, "notes_on_the_results": {"known_limit": "Where our DFT code holds a lanthanide's 4f shell in the core, it uses pslibrary's PAW files with an added f projector. That projector was set by agreement with VASP, so a repeat in VASP isn't wholly independent. "}, "run_times": ["melt and quench of 2 cells with the learned potential PET-MAD, 64 runs (163 atoms): 2,783 to 5,676 s each on 4 vCPUs (AMD EPYC, Intel Xeon).", "r²SCAN relaxation in our DFT code, 128 runs (163 atoms): 131 to 1,271 s each on 16 vCPUs (AMD EPYC, Intel Xeon).", "HSE06 single point in our DFT code, 4 runs (163 atoms): 660 to 1,453 s each on 16 vCPUs (Intel Xeon)."]}